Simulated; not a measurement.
{"formula": "SrZr4(AsO4)6", "space_group": "R-3", "property": "surface energy and band edges", "of": {"face": "(1 0 -1 4)", "termination": "O, with Zr2O2 at 0.31 Å beneath it as cut"}, "method": {"name": "r²SCAN on a slab, with HSE06 for the band edges that are marked so", "program": "dft", "known_error": "In our tests on ten faces, ionisation energies were on average 0.4 eV off in HSE06 and 0.8 in r²SCAN, and up to 1.1 and 1.7 too low (MgO), and seven faces' affinities 0.3 and 0.4 eV off on average, and up to 0.9 and 1.2; the surface energy is untested."}, "notes": ["The band edges are the crystal's own, and leave out the face's states in the gap.", "The cut parts a slightly buckled plane of atoms, and a face that ends in the whole plane can have very different values.", "The cut breaks 6.8 Zr–O (2.05 to 2.15 Å) and 1.7 Sr–O (2.60 Å) bonds per nm², for the two new faces together.", "The slab is bare and stoichiometric. A learned potential (PET-OMat) chose its cut and starting positions, from which r²SCAN relaxed it, with its middle held. A reconstruction may have been missed.", "The remaining notes are on the crystal's structure and ground state.", "The gap in r²SCAN is typically 20 to 30% too narrow, by our tests."], "structure": {"cell": {"a": 8.992, "c": 24.056}, "sites": [["Sr", "3a", 0, 0, 0], ["Zr", "6c", 0, 0, 0.1469], ["Zr", "6c", 0, 0, 0.3561], ["As", "18f", 0.0073, 0.287, 0.7477], ["O", "18f", 0.0131, 0.1811, 0.0862], ["O", "18f", 0.0019, 0.8111, 0.192], ["O", "18f", 0.0727, 0.2191, 0.4016], ["O", "18f", 0.0805, 0.216, 0.696]], "relaxed_in": "r²SCAN", "starting_structure": "a calculated one from the Materials Project", "slab": {"atoms": 175, "thickness_A": 23.8, "surface_cell": {"a": 8.99, "b": 13.12, "gamma": 90.0}}}, "values": {"surface_energy_J_per_m2": 0.96, "ionisation_energy_eV": 7.82, "electron_affinity_eV": 2.67, "ionisation_energy_hse06_eV": 8.67, "electron_affinity_hse06_eV": 2.26, "gap_at_face_eV": 3.76, "filled_surface_states_above_valence_top_eV": 0.97, "empty_surface_states_below_conduction_bottom_eV": 0.43, "tensile_surface_stress_averaged_over_directions_N_per_m": 0.3, "outer_atoms_move_out_from_slab_middle_A": {"O": -0.05}}, "ground_state": {"method": "r²SCAN", "program": "dft", "energy_above_hull_meV_per_atom": 0, "magnetic_order": "none"}, "run_times": {"this_property": ["The learned potential PET-OMat, first guess at the structure, which DFT may not use (35 atoms): 14 s on 4 vCPUs (AMD EPYC).", "The learned potential PET-OMat, screening and relaxations of candidate slabs, 4 runs: from 2.2 min (at most 128 atoms, 1 face) to 19 min (at most 128 atoms, 9 faces) on 16 vCPUs (AMD EPYC), summing to 43 min.", "r²SCAN relaxation in a fixed cell, 6 runs (4 k-points, cell with vacuum): from 23 s (70 atoms, 7 steps) to 2.8 min (105 atoms, 16 steps) on 16 vCPUs (AMD EPYC), summing to 8.9 min.", "r²SCAN single point, 16 runs: from 12 s (35 atoms, 36 k-points) to 8.8 min (105 atoms, 42 k-points, cell with vacuum) on 16 vCPUs, summing to 29 min.", "r²SCAN single point (35 atoms, 3×3×3 k-mesh): 15 s on 4 vCPUs (AMD EPYC).", "r²SCAN single point with band energies, 3 runs (cell with vacuum): from 63 s (105 atoms, 9 k-points, bands at 8 k-points) to 5.4 min (175 atoms, 6 k-points, bands at 17 k-points) on 16 vCPUs (AMD EPYC), summing to 11 min.", "r²SCAN single point with band energies (35 atoms, 16 k-points, bands at 1 k-point): 16 s on 4 vCPUs (AMD EPYC).", "HSE06 single point with band energies (35 atoms, 16 k-points, bands at 2 k-points): 48 s on 16 vCPUs (AMD EPYC).", "HSE06 single point, 3 runs (cell with vacuum): from 57 s to 2.4 min (both of those: 70 atoms, 4 k-points) on 16 vCPUs (AMD EPYC), summing to 5.5 min.", "Together these used 26 vCPU-hours.", "These runs were for 5 cuts of its faces together."]}}